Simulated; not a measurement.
{"formula": "Pb3RuO7", "space_group": "Cmmm", "property": "band gap", "method": {"name": "HSE06, without phonons or spin–orbit coupling", "program": "dft", "known_error": "In our tests HSE06 left no gap in two magnets that are measured to have one of about 1 eV or more."}, "notes": ["The calculation keeps the crystal's symmetry, so it could miss a gap that needs orbitals or charges to order, or atoms to pair.", "Spin–orbit coupling, which is left out, can open a gap in a partly filled 4d or 5d shell.", "The remaining notes are on the crystal's structure and ground state.", "Without a U, r²SCAN can turn an insulating oxide or halide with moments into a metal.", "The magnetic orders were compared without spin–orbit coupling, which is strong on Ru, and can change which is lowest.", "r²SCAN can give a metal moments that are too large, or that the real one lacks, and can choose the wrong order."], "structure": {"cell": {"a": 7.685, "b": 10.806, "c": 3.687}, "sites": [["Pb", "2a", 0, 0, 0], ["Pb", "4f", 0.25, 0.25, 0.5], ["Ru", "2b", 0.5, 0, 0], ["O", "2c", 0.5, 0, 0.5], ["O", "4j", 0, 0.1601, 0.5], ["O", "8p", 0.1897, 0.373, 0]], "relaxed_in": "r²SCAN", "starting_structure": "a calculated one from the Alexandria database"}, "values": {"band_gap_eV": 0.0}, "ground_state": {"method": "r²SCAN", "program": "dft", "energy_above_hull_meV_per_atom": 21, "band_gap_eV": 0.0, "band_gap_with_spin_orbit_eV": 0.0, "magnetic_order": "antiferromagnetic"}, "notes_on_the_results": {"notes": ["The bands touch, cross or nearly do, so any gap is under 0.05 eV.", "The band edges aren't followed once the gap has closed, so how far the bands overlap or have crossed is unknown."]}, "run_times": {"this_property": ["HSE06 single point with band energies (22 atoms, 48 k-points, bands at 8 k-points, spin-polarised): 3.2 min on 16 vCPUs (Intel Xeon).", "HSE06 single point with band energies (22 atoms, 48 k-points, bands at 8 k-points, spin-polarised): 69 s on 32 vCPUs (Intel Xeon).", "PBEsol+U single point, 6 runs (22 atoms, 8 k-points, spin-polarised): 10 to 15 s each on 4 vCPUs (Intel Xeon), summing to 74 s.", "PBEsol+U search for the lowest filling of the orbitals (22 atoms, 8 k-points, spin-polarised, light settings): 71 s on 4 vCPUs (Intel Xeon).", "Together these used 97 vCPU-minutes."]}}